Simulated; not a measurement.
{"material": "amorphous SiO₂/largely crystalline HfO₂ with an oxide layer of 50% Ag and 50% Y, at 10.9×10¹⁴ cations/cm²", "family": "thinner and thicker dipole layers between amorphous silica and largely crystalline hafnia", "design": {"dopant": "Ag", "codopant": "Y", "share": 50, "cations": 12}, "added_cations_1e14_per_cm2": {"Ag": 5.44, "Y": 5.44}, "method": "Learned potentials made this structure. NEP89 quenched the two films, and PET-MAD relaxed them, and then, with every mass set to 25 u, melted the middle of the stack at 5000 K, held it at 3200 K for 4.5 ps, cooled it to 1400 K in 9 ps and then to 100 K, and relaxed it. r²SCAN at 500 eV (PAW, Γ point, dipole correction) then relaxed it for up to 12 steps, towards 0.12 eV/Å. Atoms tagged 0 stayed where the potentials put them, and those tagged 2 moved as one body. The undoped stacks' and crystalline oxides' values were calculated beforehand in the DFT code, with the same PAW files. A threshold shift is the vacuum step of a blank, which is the same stack with a layer of HfO₂, less this stack's. The blank's layer has as many cations as this one. What HSE06 adds to the blank is taken from a blank with eight. No cell was tested for whether bonds still join the silica to the hafnia.", "check_against_measurements": "At this dose the method failed its check. With La, Al and Y, mean shifts from the blank were 0.37 V off, where predicting no shift gives 0.29, though the three came out in the measured order. From the stack with no layer, which wasn't the check's zero, they were 0.20 V off. The measured values were interpolated or scaled from other doses, and the other elements and quantities are unchecked at this one. No measured shift was compared for Ag. Measured with Y alone, in other stacks: −0.14 V for 0.1 nm of its oxide, and −0.22 V for 0.7 nm (Zheng et al., IEEE Transactions on Electron Devices, 2022).", "limits": "There is no silicon channel, gate metal or fixed charge, and the layer was put at the interface by hand. The potentials have no explicit long-range electrostatics. PET-MAD's energies favour large dipoles more than r²SCAN's do, so it probably exaggerates differences between layers. The slab's free faces can set its gap. The melt's height is fixed by an assumed volume for each oxide, which the added thickness mostly repeats.", "note": "This is one small glass. Its step scatters from glass to glass by 0.6 to 1.2 V, depending on the layer, so only the mean of many is a prediction. A state's shares are as the DFT code divides it among the atoms, and another division would give other shares.", "zero_of_the_shifts": "The blank only adds HfO₂ to HfO₂, which should shift nothing, yet its vacuum step lies 0.41 ± 0.05 V from that of the stack with no layer, for an unknown cause. So the zero of these shifts is unsure by about that much, and those from the blank were mostly more negative than the measured ones.", "threshold_shift_of_all_cells_V": {"mean": -1.019, "standard_error": 0.088, "cells": 117, "mean_from_the_stack_with_no_layer": -0.579}, "r2SCAN": {"vacuum_step_hafnia_less_silica_eV": -1.623, "slab_gap_eV": 2.344, "highest_filled_state_shares": {"O": 0.44, "Si": 0.02, "Hf": 0.01, "Ag": 0.53, "Y": 0.0}, "lowest_empty_state_shares": {"O": 0.39, "Si": 0.02, "Hf": 0.03, "Ag": 0.53, "Y": 0.02}, "threshold_shift_V": -0.186, "largest_force_left_eV_per_angstrom": 0.18, "dopants": {"Ag": {"effective_coordination_number": 2.91, "oxygen_bond_angstrom": 2.31, "share_of_its_oxygens_on_Si": 0.71, "share_of_its_oxygens_on_Hf": 0.43}, "Y": {"effective_coordination_number": 5.36, "oxygen_bond_angstrom": 2.283, "share_of_its_oxygens_on_Si": 0.46, "share_of_its_oxygens_on_Hf": 0.79}}, "Si_O_Si_bridges": 37, "oxygens_on_one_Si": 22, "O_O_bonds": 0}, "structure_from_the_learned_potentials": {"cell_angstrom": [10.5, 10.5, 30.0], "elements": "O Si Si Si O O O Si O O O Si Si O Si O Si Si Si O Si O O Si O O O Si Si O O O O O Si O O Si O O Si O O O O Si O O Si O O O O Si O Si O O O Si Si O O Si O O O O O O O O Hf O O Hf O O O O Hf O O Hf Hf O Hf O O O Hf O Hf O O O O O Hf O Hf O O O Hf O O Hf O O Hf Hf O O Hf O O O O Hf Hf O O O O Hf O Hf O O Hf O O O Hf O O O Hf O Hf O O Hf Ag Ag O Ag Y O O O O Y Y Ag O O Ag O Y O Ag O O Y Y O", "tags": "111000111110010001101110010110011100010110000011001010110000011100100001212122111212211222111112212121112212111121222211221111222212112222221121111111111111111111111111", "positions_angstrom": [[1.963, 3.211, 11.224], [3.599, 3.499, 11.277], [6.417, 7.288, 9.114], [1.159, 3.825, 5.895], [6.919, 7.622, 5.91], [6.469, 1.469, 6.132], [10.294, 3.998, 9.765], [0.337, 3.631, 11.273], [2.138, 9.941, 14.892], [9.744, 6.677, 13.886], [4.968, 0.177, 16.586], [8.874, 3.632, 6.22], [10.361, 4.846, 8.395], [4.484, 2.134, 11.463], [3.841, 4.795, 5.698], [1.033, 4.197, 7.481], [7.846, 0.888, 6.809], [8.254, 0.765, 9.895], [5.87, 1.264, 11.353], [4.77, 3.497, 5.3], [0.09, 5.592, 18.944], [9.81, 1.136, 9.703], [3.914, 4.423, 12.551], [8.081, 8.376, 6.794], [1.217, 0.791, 8.131], [8.944, 9.099, 14.568], [1.856, 8.238, 7.312], [7.977, 2.929, 17.782], [0.486, 0.044, 9.35], [8.982, 2.022, 6.514], [10.392, 9.069, 8.764], [7.129, 6.271, 10.12], [5.331, 8.23, 9.869], [7.296, 7.455, 13.14], [2.26, 1.358, 7.029], [3.602, 4.779, 7.298], [3.718, 9.927, 8.522], [8.434, 7.601, 14.276], [2.317, 4.683, 5.106], [7.333, 1.974, 10.706], [6.394, 0.256, 17.323], [7.567, 8.204, 8.354], [1.594, 2.268, 5.88], [10.159, 4.002, 5.268], [4.715, 6.122, 5.377], [6.066, 3.047, 6.183], [3.794, 9.606, 11.447], [5.589, 0.316, 10.064], [0.318, 7.854, 7.788], [0.245, 6.421, 8.561], [0.548, 4.359, 14.422], [8.157, 9.908, 6.253], [1.405, 10.37, 10.607], [4.162, 3.597, 8.24], [0.07, 5.114, 11.938], [4.482, 9.623, 9.972], [7.372, 3.883, 5.658], [3.384, 2.216, 7.841], [7.768, 0.681, 8.395], [3.17, 9.232, 7.146], [5.41, 7.195, 6.387], [4.054, 4.032, 9.792], [7.848, 6.982, 15.697], [0.425, 5.705, 13.397], [5.585, 6.609, 7.902], [2.811, 0.039, 6.252], [6.349, 0.679, 12.75], [9.612, 7.793, 6.667], [8.996, 4.578, 7.543], [4.389, 8.449, 6.455], [5.712, 3.369, 7.754], [7.183, 1.658, 17.172], [4.201, 0.097, 24.465], [2.097, 5.214, 21.235], [5.673, 0.098, 23.08], [5.862, 0.252, 20.855], [2.908, 8.854, 24.837], [8.194, 7.096, 22.886], [6.014, 0.082, 18.916], [1.934, 6.158, 13.481], [0.714, 2.005, 18.42], [8.197, 3.597, 22.887], [9.579, 5.487, 20.235], [4.201, 3.597, 24.468], [6.785, 5.35, 23.372], [6.927, 8.865, 21.213], [9.298, 3.291, 14.785], [5.668, 7.098, 23.078], [0.102, 1.847, 24.888], [0.102, 8.848, 24.891], [0.082, 10.234, 15.177], [7.132, 7.074, 18.901], [0.697, 8.836, 18.779], [2.61, 1.915, 19.028], [6.944, 5.452, 21.081], [2.948, 0.098, 22.88], [5.349, 8.846, 24.893], [1.638, 8.824, 21.133], [9.453, 3.597, 24.468], [10.266, 8.94, 17.013], [1.535, 5.352, 23.366], [4.248, 9.543, 20.587], [3.567, 5.788, 15.407], [0.664, 0.222, 19.406], [1.538, 1.849, 23.365], [0.417, 7.1, 23.075], [7.856, 3.451, 13.609], [6.788, 1.847, 23.373], [6.966, 1.882, 21.249], [1.58, 1.935, 21.284], [2.769, 4.259, 14.248], [8.5, 7.801, 17.434], [5.673, 3.598, 23.081], [2.693, 9.053, 18.611], [1.537, 8.85, 23.364], [0.422, 0.099, 23.074], [0.1, 5.349, 24.891], [5.346, 5.349, 24.894], [7.25, 9.391, 17.135], [3.061, 3.242, 20.735], [9.451, 7.098, 24.468], [8.199, 0.091, 22.888], [4.239, 1.619, 20.999], [4.09, 4.298, 19.317], [9.373, 8.257, 19.519], [2.586, 0.206, 20.536], [2.946, 3.6, 22.884], [9.456, 0.095, 24.467], [8.159, 5.35, 24.842], [8.162, 1.85, 24.843], [8.104, 7.274, 20.71], [2.906, 5.354, 24.837], [9.162, 2.463, 18.854], [9.33, 1.349, 14.944], [6.787, 8.848, 23.371], [2.942, 7.107, 22.882], [0.421, 3.6, 23.076], [2.91, 1.85, 24.836], [4.198, 7.099, 24.466], [5.35, 1.847, 24.894], [2.683, 7.062, 20.802], [0.924, 1.212, 16.658], [8.159, 8.847, 24.844], [5.732, 5.482, 19.266], [6.918, 5.234, 12.819], [2.848, 7.874, 14.906], [0.194, 10.466, 13.22], [5.577, 8.749, 12.622], [4.797, 8.564, 18.586], [8.653, 3.739, 16.588], [4.515, 6.915, 20.187], [10.081, 2.54, 12.158], [4.847, 6.4, 17.716], [8.661, 0.893, 12.795], [2.19, 0.406, 12.491], [7.294, 4.152, 10.164], [2.972, 3.427, 16.191], [8.259, 10.093, 10.984], [8.606, 7.882, 10.944], [0.93, 4.207, 18.564], [3.108, 1.232, 15.876], [7.036, 3.898, 18.729], [5.684, 6.367, 15.364], [1.357, 6.723, 19.132], [2.755, 2.168, 13.918], [8.275, 3.587, 20.686], [3.004, 5.094, 17.459], [9.776, 6.213, 17.702]]}, "structure_after_r2SCAN": {"cell_angstrom": [10.5, 10.5, 30.0], "elements": "O Si Si Si O O O Si O O O Si Si O Si O Si Si Si O Si O O Si O O O Si Si O O O O O Si O O Si O O Si O O O O Si O O Si O O O O Si O Si O O O Si Si O O Si O O O O O O O O Hf O O Hf O O O O Hf O O Hf Hf O Hf O O O Hf O Hf O O O O O Hf O Hf O O O Hf O O Hf O O Hf Hf O O Hf O O O O Hf Hf O O O O Hf O Hf O O Hf O O O Hf O O O Hf O Hf O O Hf Ag Ag O Ag Y O O O O Y Y Ag O O Ag O Y O Ag O O Y Y O", "tags": "111000111110010001101110010110011100010110000011001010110000011100100001212122111212211222111112212121112212111121222211221111222212112222221121111111111111111111111111", "positions_angstrom": [[1.987, 3.24, 11.21], [3.624, 3.604, 11.256], [6.41, 7.308, 9.112], [1.159, 3.825, 5.895], [6.919, 7.622, 5.91], [6.469, 1.469, 6.132], [10.287, 3.996, 9.758], [0.411, 3.839, 11.258], [2.386, 10.392, 14.71], [9.86, 7.055, 13.495], [5.305, 0.594, 16.462], [8.874, 3.632, 6.22], [10.361, 4.846, 8.395], [4.487, 2.216, 11.467], [3.841, 4.795, 5.698], [1.033, 4.197, 7.481], [7.846, 0.888, 6.809], [8.253, 0.746, 9.892], [5.889, 1.341, 11.326], [4.77, 3.497, 5.3], [0.424, 6.249, 18.707], [9.827, 1.093, 9.793], [3.942, 4.666, 12.394], [8.081, 8.376, 6.794], [1.217, 0.791, 8.131], [9.142, 9.506, 14.182], [1.856, 8.238, 7.312], [8.296, 3.59, 17.422], [0.521, 0.034, 9.365], [8.982, 2.022, 6.514], [10.392, 9.069, 8.764], [7.121, 6.297, 10.128], [5.365, 8.288, 9.863], [7.37, 7.774, 13.024], [2.26, 1.358, 7.029], [3.602, 4.779, 7.298], [3.718, 9.927, 8.522], [8.61, 7.984, 14.034], [2.317, 4.683, 5.106], [7.37, 1.986, 10.686], [6.808, 0.839, 17.043], [7.567, 8.204, 8.354], [1.594, 2.268, 5.88], [10.159, 4.002, 5.268], [4.715, 6.122, 5.377], [6.066, 3.047, 6.183], [3.842, 9.682, 11.44], [5.564, 0.41, 10.034], [0.318, 7.854, 7.788], [0.245, 6.421, 8.561], [0.678, 4.759, 14.169], [8.157, 9.908, 6.253], [1.491, 10.366, 10.579], [4.162, 3.597, 8.24], [0.374, 5.423, 11.694], [4.508, 9.668, 9.954], [7.372, 3.883, 5.658], [3.384, 2.216, 7.841], [7.768, 0.681, 8.395], [3.17, 9.232, 7.146], [5.41, 7.195, 6.387], [4.065, 4.075, 9.764], [8.143, 7.468, 15.515], [0.604, 6.095, 13.158], [5.585, 6.609, 7.902], [2.811, 0.039, 6.252], [6.354, 0.779, 12.735], [9.612, 7.793, 6.667], [8.996, 4.578, 7.543], [4.389, 8.449, 6.455], [5.712, 3.369, 7.754], [7.36, 2.354, 16.92], [4.553, 0.769, 24.14], [2.442, 5.88, 20.919], [6.025, 0.77, 22.755], [6.206, 0.895, 20.531], [3.26, 9.527, 24.512], [8.545, 7.768, 22.561], [6.543, 0.564, 18.642], [2.087, 6.603, 13.321], [0.986, 2.657, 18.075], [8.548, 4.269, 22.562], [9.912, 6.165, 19.997], [4.553, 4.27, 24.143], [7.137, 6.022, 23.047], [7.253, 9.524, 20.933], [9.383, 3.588, 14.305], [6.02, 7.771, 22.753], [0.454, 2.519, 24.563], [0.453, 9.521, 24.566], [0.326, 10.729, 15.009], [7.422, 7.782, 18.592], [0.987, 9.533, 18.526], [2.898, 2.526, 18.677], [7.242, 6.118, 20.744], [3.299, 0.771, 22.554], [5.701, 9.518, 24.568], [1.971, 9.496, 20.788], [9.805, 4.269, 24.143], [10.603, 9.449, 16.727], [1.886, 6.024, 23.041], [4.581, 10.222, 20.2], [3.806, 6.119, 15.152], [0.895, 0.925, 19.127], [1.89, 2.522, 23.04], [0.769, 7.773, 22.75], [7.708, 3.824, 13.513], [7.14, 2.52, 23.048], [7.285, 2.55, 20.924], [1.921, 2.608, 20.961], [2.847, 4.614, 14.13], [8.818, 8.382, 17.149], [6.025, 4.271, 22.756], [2.961, 9.899, 18.251], [1.889, 9.522, 23.038], [0.774, 0.772, 22.749], [0.451, 6.021, 24.566], [5.698, 6.021, 24.569], [7.793, 10.107, 16.707], [3.383, 3.898, 20.401], [9.803, 7.77, 24.143], [8.551, 0.764, 22.562], [4.572, 2.284, 20.633], [4.451, 4.929, 18.993], [9.695, 8.895, 19.246], [2.917, 0.886, 20.155], [3.297, 4.272, 22.559], [9.808, 0.768, 24.142], [8.511, 6.022, 24.516], [8.514, 2.522, 24.518], [8.403, 7.93, 20.404], [3.257, 6.026, 24.512], [9.447, 3.11, 18.538], [9.378, 1.677, 14.763], [7.138, 9.52, 23.046], [3.293, 7.78, 22.557], [0.772, 4.272, 22.75], [3.261, 2.523, 24.511], [4.55, 7.772, 24.141], [5.701, 2.52, 24.569], [3.019, 7.722, 20.494], [1.127, 1.696, 16.385], [8.511, 9.52, 24.519], [6.05, 6.176, 18.881], [6.951, 5.515, 12.499], [3.114, 8.297, 14.482], [0.401, 10.932, 13.063], [5.502, 8.854, 12.683], [5.046, 9.271, 18.174], [9.067, 4.231, 16.194], [4.806, 7.587, 19.81], [10.037, 2.962, 12.273], [5.134, 7.061, 17.344], [8.675, 0.824, 12.777], [2.388, 0.692, 12.36], [7.32, 4.144, 10.043], [3.003, 3.868, 16.09], [8.193, 10.058, 10.96], [8.792, 7.873, 10.812], [1.27, 4.853, 18.389], [3.357, 1.656, 15.752], [7.4, 4.638, 18.337], [5.811, 6.943, 14.83], [1.685, 7.406, 18.836], [2.939, 2.54, 13.833], [8.569, 4.257, 20.341], [3.282, 5.662, 17.206], [10.087, 6.793, 17.455]]}, "run_times": ["melt and quench of 2 cells with the learned potential PET-MAD, 64 runs (168 atoms): 2,908 to 5,626 s each on 4 vCPUs (AMD EPYC, Intel Xeon).", "r²SCAN relaxation, 120 runs (168 atoms): 112 to 866 s each on 16 vCPUs (AMD EPYC, Intel Xeon).", "HSE06 single point, 4 runs (168 atoms): 666 to 1,757 s each on 16 vCPUs (AMD EPYC, Intel Xeon)."]}